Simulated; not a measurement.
{"formula": "AlTa4Te4Se4", "space_group": "F-43m", "property": "magnetic moments under pressure", "method": {"name": "r²SCAN+rVV10, from cells of slightly less and more volume with the shape and atoms relaxed, at 0 K", "program": "dft", "known_error": "In our tests of r²SCAN on three strongly magnetic metals, the net moment's fall with pressure was within 12% of the measured one in two of them, but three times too small in YFe₂, and in 29 crystals whose d ln m/d ln V was 1 or more, another meta-GGA found no magnetic order in half, and typically differed by a factor of two in the rest."}, "notes": ["The values leave out spin–orbit coupling."], "caution": "Some of these results are doubtful; see the notes after them.", "values": {"log_moment_slope_with_log_volume": 2.77, "hydrostatic_bulk_modulus_GPa": 66.7}, "structure": {"cell": {"a": 10.912}, "sites": [["Al", "4a", 0, 0, 0], ["Ta", "16e", 0.4026, 0.4026, 0.4026], ["Te", "16e", 0.1358, 0.1358, 0.1358], ["Se", "16e", 0.6309, 0.6309, 0.6309]], "relaxed_in": "r²SCAN+rVV10", "starting_structure": "a guess, made by putting other elements into another crystal's structure, and relaxing or resizing it with learned potentials"}, "ground_state": {"method": "r²SCAN+rVV10", "program": "dft", "energy_above_hull_meV_per_atom": 2, "magnetic_order": "ferromagnetic", "kind_of_order_is_decided_in_this_method": false}, "notes_on_the_results": {"notes": ["With 2% less and more volume (steps of 0.02 in ln V), and the shape and atoms relaxed, in the same magnetic order, the pressure changes by +1.40 and −1.26 GPa, which is a bulk modulus of 66.7 GPa.", "The integral of the spin density's size, which is 0.08 μB per atom, changes by −6.43% when squeezed and by +4.66% when stretched, so d ln m/d ln V is 2.77. The net moment changes by −0.053 and +0.036 μB per formula unit.", "A small strain leads to a lower energy, so the structure may be unstable, and these results are for it with its symmetry kept.", "The remaining notes are on the crystal's structure and ground state.", "The magnetic order is undecided, since the lowest states are too close to rank with confidence. DFT often gives a metal weak moments that the real one lacks, so this one's may not be real.", "The ground state's Fermi level lies about 0.3 eV above a gap of about 0.5 eV, with 1 electron between them for every 13 atoms."]}, "run_times": {"this_property": ["r²SCAN+rVV10 relaxation in a fixed cell, 3 runs (13 atoms, 7×7×7 k-mesh, spin-polarised): from 19 s (1 step) to 54 s (4 steps) on 16 vCPUs (Intel Xeon), summing to 1.9 min."]}}